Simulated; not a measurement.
{"formula": "CuNi2S4", "space_group": "Cmmm", "property": "plasma frequency and Fermi velocity", "method": {"name": "r²SCAN", "program": "The DFT code and BoltzTraP2 26.3.1", "known_error": "In our tests on 28 metals, its plasma frequencies missed the measured ones by 13% in the median and were mostly too high, most of all in the magnets Fe and FeSn, at 1.7 and 2.6 times the measured."}, "notes": ["BoltzTraP2 interpolated the bands from 244 irreducible k-points. The sums over the Fermi surface are at 300 K, without spin–orbit coupling. The plasma frequency is Drude's, unscreened. All electrons are taken to have one mean free path λ, which isn't calculated. Correlations that make electrons heavier are left out.", "These are the figures of the magnetic order that is given, and can change much with that order.", "The remaining notes are on the crystal's structure and ground state.", "Without a U, r²SCAN can turn an insulating sulfide or selenide with moments into a metal, as r²SCAN did GaV₄S₈ in our tests, though most such metals had no gap in HSE06 either."], "caution": "The crystal's structure or ground state is in some doubt; see the notes after the results.", "values": {"plasma_frequency_eV": 1.59, "rms_fermi_velocity_1e5_m_per_s": 2.36, "resistivity_times_mean_free_path_1e-16_ohm_m2": 48.8, "lowest_plasma_frequency_eV": 1.33, "highest_plasma_frequency_eV": 1.85, "resistivity_times_mean_free_path_along_best_axis_1e-16_ohm_m2": 37.8, "resistivity_times_mean_free_path_along_worst_axis_1e-16_ohm_m2": 77.2}, "structure": {"cell": {"a": 6.58, "b": 9.869, "c": 6.712}, "sites": [["Cu", "4i", 0, 0.3541, 0], ["Ni", "4f", 0.25, 0.25, 0.5], ["Ni", "4k", 0, 0, 0.2537], ["S", "4g", 0.2317, 0, 0], ["S", "4h", 0.2344, 0, 0.5], ["S", "8n", 0, 0.2299, 0.2773]], "relaxed_in": "r²SCAN", "starting_structure": "a calculated one, made by putting other elements into a structure from the Materials Project or the Crystallography Open Database and relaxing it with the learned potential PET-OMat"}, "ground_state": {"method": "r²SCAN", "program": "dft", "energy_above_hull_meV_per_atom": 21, "magnetic_order": "antiferromagnetic"}, "notes_on_the_results": {"notes": ["The plasma frequency is 1.85 eV along a, 1.55 along b and 1.33 along c, with a root mean square of 1.59. On their own k-mesh, these sums have 0.27 states per eV and atom at the Fermi level.", "The resistivity times λ is 37.8 × 10⁻¹⁶ Ω m² along a, 45.3 along b and 77.2 along c, with a harmonic mean of 48.8.", "The remaining notes are on the crystal's structure and ground state.", "The crystal lies 21 meV per atom above another structure of this formula, one built by analogy with a form of CuCo₂S₄, in space group Fd-3m.", "DFT often gives a metal weak moments that the real one lacks, so this one's may not be real."]}, "run_times": {"this_property": ["r²SCAN single point with band energies, 7 runs (28 atoms, 256 k-points, spin-polarised): from 87 s (bands at 244 k-points) to 5.1 min (bands at 160 k-points) on 16 vCPUs, summing to 21 min.", "BoltzTraP2, band interpolation and Boltzmann transport, 3 runs (28 atoms, 22 bands): from 4 s (38 irreducible k-points) to 5 s (244 irreducible k-points) on 4 vCPUs (AMD EPYC), summing to 13 s.", "Together these used 5.5 vCPU-hours."]}}